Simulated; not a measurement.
{"fragment": "Ir(C2H4)2Cp", "formula": "IrC9H13", "abbreviations": {"Cp": "cyclopentadienyl, C5H5"}, "face": "IrAl(110)", "about": "Part of a network of reactions for the thermal atomic layer deposition of IrAl on itself. The slab was cut from the crystal at rev-vdW-DF2's lattice (a = 3.006 Å), and is 6.5 Å thick, with its lowest 50% of atoms held and Al and Ir outermost. In rev-vdW-DF2 it had the lowest surface energy, by only 1 to 3%, of 8 endings of 5 low-index faces that aren't polar, each in its smallest cell, at chemical potentials midway between those of the film's equilibria with its two neighbouring solids. In rev-vdW-DF2's tests of this slab with Cl, CO and an adatom, a finer k-mesh than the energies' moved an energy of adsorption by up to 0.04 eV (2.2%), a wider cell (where the site was the same) by 0.02 eV (1.0%), and more held layers by 0.08 eV (4.1%), where the percentages are of those energies' mean size.", "method": "Plane-wave PAW DFT. rev-vdW-DF2 made the structures and vibrations, from starts that learned potentials proposed, and r²SCAN+rVV10, optB88-vdW and RPBE are single points on those structures. optB88-vdW is close kin to rev-vdW-DF2, so their agreement shows little, and RPBE has no dispersion, so it binds large fragments too weakly. A star marks what is adsorbed. Each fragment is alone in its cell on a clean face, where a film that grows is crowded and rough. Energies are electronic, with no zero-point energy unless they say so. The slab is Al56Ir56, with its lowest 56 atoms held, in a cell of 1.79 nm² by 27.5 Å, with a dipole correction. Its k-mesh is 2×2 shifted for structures and 2×2 shifted for energies, which are extrapolated from a Gaussian smearing of 0.2 eV. Each energy had a search for lower electronic states. rev-vdW-DF2's also tested for a magnet, and the other methods have spin only where it found one. Free molecules and solids were relaxed in rev-vdW-DF2 too, in cells and meshes of their own, and each method has one cutoff for them and the slab. Atoms count as bonded within 1.22 times the sum of their covalent radii plus 0.1 Å, and hollows of different stacking aren't told apart. Wavenumbers are with the slab held still, so by the reduced mass the stretch of a bond to one of its atoms is too low, by up to about half where that atom is much the lighter.", "search": "The learned potential PET-MAD relaxed 112 starts, which were made by bringing the free molecule down onto the face, so a form that lies behind a barrier isn't among them. It then tried 96 changes to the lowest. Another learned potential relaxed 144 more starts. DFT relaxed 4 of the proposed structures. Its metal stayed off the slab. ", "known_errors": ["Against 9 binding energies of H, O and small molecules on Ru, Rh and Ir, derived from measurements, the mean absolute error was 0.33 eV (29% of the mean size) in rev-vdW-DF2, 0.49 (43%) in r²SCAN+rVV10, 0.33 (29%) in optB88-vdW and 0.29 (25%) in RPBE. In rev-vdW-DF2, all of them were too strong. RPBE's error is mostly that of NH₃ and two alkanes, which it binds too weakly or not at all. In rev-vdW-DF2, 7 differences between them of over 0.2 eV (0.61 on average) were 25% off, and 100% had the right sign. So rev-vdW-DF2 missed our pass mark (0.2 eV and 25%, with differences under 50% off and 85% right in sign). Trends between faces are barely tested. No measured case had a halogen, a precursor or a large ligand, or was on Mo or a compound.", "In all 26 whole reactions that were checked against tabulated enthalpies (of metal halides, carbonyls and RuO₄), all four methods put the way from the gaseous precursor to the film too far uphill, by a mean 1.6 to 1.9 eV a molecule (47% to 57% of the mean size). Their spread doesn't show this error, and how it's shared among the steps is unknown.", "A random 75 early fragments were searched again, about three times as hard and from another seed. In rev-vdW-DF2 that found a state over 0.1 eV lower (3% of a mean formation energy) in 6 of them, by at most 0.8 eV. The larger ones among them had had about 50 to 65 starts on PET-MAD, where later ones have 112."], "adsorption_energy_eV": {"reaction": "Ir(C2H4)2Cp(g) → Ir(C2H4)2(Cp)*", "rev-vdW-DF2": -0.66, "r²SCAN+rVV10": -0.84, "optB88-vdW": -0.72, "RPBE": 0.39, "range": "1.23 eV, 189% of their mean size (0.18 eV without RPBE)", "signs": "differ, but only by RPBE's"}, "formation_energy_eV": {"reaction": "Ir(solid) + 9 CH4(g) → Ir(C2H4)2(Cp)* + 11.5 H2(g)", "rev-vdW-DF2": 10.13, "r²SCAN+rVV10": 11.1, "optB88-vdW": 10.03, "RPBE": 12.08, "range": "2.05 eV, 19% of their mean size (1.07 eV without RPBE)", "signs": "agree"}, "desorption": {"about": "Whole, by detailed balance with an ideal gas, assuming that every collision sticks with no barrier, on 15 sites a nm². It may react sooner. The adsorbate's atoms vibrate harmonically on a rigid slab, with imaginary modes and those under 50 cm⁻¹ raised to that, which understates the entropy of what is loosely bound.", "°C": [200, 300, 400], "rev-vdW-DF2_zero_point_change_on_adsorbing_eV": 0.0, "free_energy_of_adsorption_at_10_Pa_eV": {"rev-vdW-DF2": [0.7, 0.97, 1.24], "r²SCAN+rVV10": [0.52, 0.79, 1.06], "optB88-vdW": [0.64, 0.92, 1.18]}, "log10_rate_constant_per_s": {"rev-vdW-DF2": [11.1, 12.1, 12.8], "r²SCAN+rVV10": [9.2, 10.6, 11.5], "optB88-vdW": [10.5, 11.7, 12.4], "range": [1.9, 1.5, 1.3]}, "unbound_at_this_structure_or_too_weakly_bound_for_a_rate_in": ["RPBE"]}, "in_rev-vdW-DF2": {"bonded": "C to 1 Ir", "bonds_to_the_slab_Å": {"C16–Ir(s)": [2.43]}, "own_bonds_Å": {"Ir1–C2": 2.13, "Ir1–C5": 2.12, "C2–C5": 1.43, "Ir1–C8": 2.12, "Ir1–C11": 2.14, "C8–C11": 1.43, "Ir1–C14": 2.2, "Ir1–C16": 2.38, "C14–C16": 1.46, "Ir1–C18": 2.26, "C16–C18": 1.46, "Ir1–C20": 2.29, "C18–C20": 1.43, "Ir1–C22": 2.25, "C14–C22": 1.44, "C20–C22": 1.43}, "bader_charge_e": 0.18, "bader_charges_e": {"Ir1": 0.56, "C2": -0.1, "C5": -0.08, "C8": -0.09, "C11": -0.09, "C14": -0.14, "C16": -0.13, "C18": -0.13, "C20": -0.09, "C22": -0.09}, "work_function_eV": {"clean": 5.18, "with_it": 4.35}, "d_band_centre_of_the_bonded_atoms_when_clean_eV": -1.7, "largest_move_of_a_slab_atom_Å": 0.1, "wavenumbers_cm-1": "14 21 35 47 50 67 91 139 149 173 208 241 296 312 330 430 446 492 525 552 561 691 761 766 800 805 807 809 821 836 879 888 895 898 958 969 975 978 985 995 1032 1043 1073 1169 1179 1182 1185 1229 1286 1324 1382 1387 1425 1426 1471 1481 3005 3006 3016 3018 3046 3075 3076 3098 3100 3101 3114 3141 3152", "poses_and_their_eV_above_it_on_the_structures_mesh": [["H to 1 Ir", 0.0], ["C to 1 Ir", 0.0], ["C to 1 Ir; H to 1 Ir", 0.05]], "structure_Å": "Ir1 0.00 0.00 4.63; C2 -1.72 -0.49 5.78; H3 -2.38 -1.17 5.23; H4 -2.23 0.37 6.22; C5 -0.55 -1.02 6.41; H6 -0.16 -0.53 7.31; H7 -0.33 -2.09 6.36; C8 0.08 1.80 5.74; H9 -0.04 2.67 5.09; H10 -0.57 1.80 6.62; C11 1.35 1.15 5.82; H12 1.65 0.65 6.74; H13 2.18 1.52 5.21; C14 1.04 0.47 2.75; H15 1.65 1.36 2.61; C16 -0.34 0.34 2.30; H17 -1.04 1.18 2.31; C18 -0.75 -0.99 2.74; H19 -1.76 -1.39 2.66; C20 0.40 -1.72 3.17; H21 0.43 -2.77 3.44; C22 1.51 -0.82 3.18; H23 2.54 -1.07 3.44; Ir(s) -0.42 0.40 -0.13"}, "run_times": ["a search for a fragment's poses with the learned potential PET-MAD (135 atoms): 929 s on 16 vCPUs (AMD EPYC).", "relaxations with a learned potential, and not DFT (135 atoms): 25 s on one shared H100.", "rev-vdW-DF2 relaxation of a slab, 5 runs (112 to 135 atoms): 81 to 2,461 s each on 16 vCPUs (AMD EPYC, Intel Xeon).", "rev-vdW-DF2 single point on a slab, with a search for lower electronic states, 4 runs (112 to 135 atoms): 55 to 534 s each on 16 vCPUs (AMD EPYC).", "r²SCAN+rVV10 single point on a slab, with a search for lower electronic states, 2 runs (112 to 135 atoms): 202 to 246 s each on 16 vCPUs (AMD EPYC).", "optB88-vdW single point on a slab, with a search for lower electronic states, 2 runs (112 to 135 atoms): 53 to 88 s each on 16 vCPUs (AMD EPYC).", "RPBE single point on a slab, with a search for lower electronic states, 2 runs (112 to 135 atoms): 48 to 52 s each on 16 vCPUs (AMD EPYC).", "rev-vdW-DF2 force constants of an adsorbate by finite differences in the DFT code, 4 runs (135 atoms): 993 to 3,615 s each on 16 vCPUs (AMD EPYC, Intel Xeon)."]}